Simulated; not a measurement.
{"formula": "InVO4", "space_group": "Cmcm", "property": "the elastic constants, and the bulk, shear and Young's moduli", "method": {"name": "small strains, starting from the crystal as relaxed in PBE+D3", "program": "our DFT code", "run_in": "PBE+D3", "as_run": ["Our DFT code strained the relaxed crystal, in PBE+D3."], "by_quantity": ["bulk modulus: PBE+D3, Hill's mean"], "in_general": "The cell is strained slightly along each independent direction, its atoms are relaxed, and the elastic constants are read from the stresses, in the ground state's own method and magnetic order. The moduli are Hill's means for a dense polycrystal at 0 K. They say how a perfect crystal gives at first, and nothing of when it yields or breaks. Our DFT code, VASP or ABINIT gives the forces and stresses, and our own scripts fit the constants to them. Outside our DFT code they also relax the atoms, and they correct VASP's stress for its cutoff."}, "notes": ["Our DFT code strained the relaxed crystal, in PBE+D3."], "structure": {"cell": {"a": 5.782, "b": 8.551, "c": 6.674}, "sites": [["In", "4a", 0, 0, 0], ["V", "4c", 0, 0.3609, 0.25], ["O", "8f", 0, 0.2495, 0.0449], ["O", "8g", 0.2437, 0.9769, 0.25]], "relaxed_in": "PBE+D3", "starting_structure": "a measured one from the Crystallography Open Database"}, "values": {"bulk_modulus_in_GPa": 79, "shear_modulus_in_GPa": 41, "Young's_modulus_in_GPa": 106}, "notes_on_the_results": {"notes": ["Elastic constants in GPa (atoms relaxed under strains of about 1%, x along a and y in the plane of a and b): C₁₁ = 197, C₁₂ = 61.9, C₁₃ = 69.8, C₂₂ = 94.3, C₂₃ = 37.2, C₃₃ = 139, C₄₄ = 43.9, C₅₅ = 47.3, C₆₆ = 33.8.", "A polycrystal, by Hill's mean: bulk modulus 79.2 GPa, shear modulus 41.3 GPa, Young's modulus 106 GPa, Poisson's ratio 0.28."]}, "run_times": {"this_calculation": ["Our DFT code, PBE+D3 relaxation in a fixed cell for the elastic constants, 6 runs (12 atoms, 128 k-points): from 7 s to 19 s (both of those: 6 steps) on 16 vCPUs, summing to 72 s.", "Our DFT code, PBE+D3 relaxation in a fixed cell for the elastic constants (12 atoms, 128 k-points, 2 steps): 7 s on 4 vCPUs (AMD EPYC).", "Together these used 20 vCPU-minutes."]}}